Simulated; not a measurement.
{"formula": "SrNiSn3", "space_group": "I4mm", "property": "electron–phonon coupling and superconductivity", "method": {"name": "Harmonic phonons and their coupling to the electrons by linear response in PBEsol, with spin–orbit coupling, and then the isotropic Eliashberg equations, with an assumed μ* of 0.13, the conventional value (arXiv:cond-mat/9604124), which we take at the phonons' root mean square energy", "program": "dft", "known_error": "In our tests on 11 heavy superconductors it gave 0.4 to 3.4 times the measured transition temperatures, and typically 0.8 times."}, "notes": ["The mesh of phonons stands for a supercell 13 Å wide. The electrons' smearing of 0.4 eV, with which the phonons were calculated, can hide a weak charge-density wave. For the sums over the Fermi surface, the phonons and their coupling were interpolated onto a much denser mesh.", "A transition temperature of zero means that none was found down to 0.1 K.", "It's in PBEsol since we don't run r²SCAN's linear response with spin–orbit coupling."], "caution": "Some of these results are doubtful; see the notes after them.", "values": {"electron_phonon_coupling_lambda": 0.31, "lambda_by_the_element_that_moves": {"Sr": 0.07, "Ni": 0.04, "Sn": 0.2}, "three_lowest_branches_share_of_lambda_percent": 29, "most_strongly_coupled_share_of_the_zone_that_gives_half_of_lambda_percent": 38, "superconducting_temperature_K": 0.0, "superconducting_temperature_at_other_mu_star_K": {"0.10": 0, "0.16": 0}, "superconducting_temperature_anisotropic_K": 0.0, "sommerfeld_coefficient_with_phonon_enhancement_mJ_per_K2_per_mol_of_formula_units": 5.6, "states_of_both_spins_at_fermi_level_per_eV_per_atom": 0.36, "plasma_energy_eV": 4.1, "root_mean_square_fermi_speed_1e6_m_per_s": 0.65, "coupling_weighted_logarithmic_mean_phonon_energy_meV": 11, "coupling_weighted_root_mean_square_phonon_energy_meV": 14, "lambda_times_mean_square_phonon_energy_meV2": 58, "phonon_energy_below_which_half_of_lambda_lies_meV": 11, "highest_phonon_energy_meV": 29}, "measured": ["Measured: superconducting temperature 5 K."], "structure": {"cell": {"a": 4.74, "c": 10.919}, "sites": [["Sr", "2a", 0, 0, 0], ["Ni", "2a", 0, 0, 0.3408], ["Sn", "2a", 0, 0, 0.5688], ["Sn", "4b", 0, 0.5, 0.2499]], "relaxed_in": "r²SCAN", "starting_structure": "a measured one from the Crystallography Open Database"}, "ground_state": {"method": "r²SCAN", "program": "dft", "energy_above_hull_meV_per_atom": 7, "magnetic_order": "none"}, "notes_on_the_results": {"notes": ["The values aren't for the structure given, but for the one to which it relaxes again in PBEsol without spin–orbit coupling, where its volume is 2.4% smaller.", "With an eighth of the points on the mesh for the Fermi surface, λ comes out 1% lower. The full mesh's density of states is within 3% of the converged one. The phonons' own mesh wasn't refined. At q = (0.5, 0, 0.5) in the reciprocal axes of the cell that is given, where a distortion would double the primitive cell, the phonons are merely interpolated, so an instability there could be missed."]}, "run_times": {"this_property": ["PBEsol single point, 2 runs (5 atoms): 5 s (75 k-points) and 18 s (864 k-points) on 4 vCPUs (Intel Xeon).", "PBEsol relaxation (5 atoms, 400 k-points, 6 steps): 15 s on 4 vCPUs (Intel Xeon).", "PBEsol+SOC DFPT electron–phonon coupling with its ground state, Boltzmann resistivity and Eliashberg equations (5 atoms, 128 k-points, 16-point q-mesh, 3,456-point fine k- and q-mesh): 1.8 h on 60 vCPUs (Intel Xeon).", "Together these used 109 vCPU-hours."]}}